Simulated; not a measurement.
{"material": "amorphous SiO₂/largely crystalline HfO₂ with an oxide layer of 75% Y and 25% Li", "family": "dipole layers between amorphous silica and largely crystalline hafnia", "design": {"dopant": "Li", "codopant": "Y", "share": 75}, "added_cations_1e14_per_cm2": {"Li": 1.81, "Y": 5.44}, "method": "Learned potentials made this structure. NEP89 quenched the two films, and PET-MAD relaxed them, and then, with every mass set to 25 u, melted the middle of the stack at 5000 K, held it at 3200 K for 4.5 ps, cooled it to 1400 K in 9 ps and then to 100 K, and relaxed it. r²SCAN at 500 eV (PAW, Γ point, dipole correction) then relaxed it for up to 12 steps, towards 0.12 eV/Å. Atoms tagged 0 stayed where the potentials put them, and those tagged 2 moved as one body. The undoped stacks' and crystalline oxides' values were calculated beforehand in the DFT code, with the same PAW files. A threshold shift is the vacuum step of a blank, which is the same stack with a layer of HfO₂, less this stack's.", "check_against_measurements": "This method missed its check: for six elements, differences between mean shifts were 0.32 V off, where 0.25 was allowed and predicting no change gives 0.44. That supports a large change's direction, and not its size. The other quantities are unchecked. No measured shift was compared for Li. Measured with Y alone, in other stacks: −0.14 V for 0.1 nm of its oxide, and −0.22 V for 0.7 nm (Zheng et al., IEEE Transactions on Electron Devices, 2022).", "limits": "There is no silicon channel, gate metal or fixed charge, and the layer was put at the interface by hand. The potentials have no explicit long-range electrostatics. PET-MAD's energies favour large dipoles more than r²SCAN's do, so it probably exaggerates differences between layers. The slab's free faces can set its gap. The melt's height is fixed by an assumed volume for each oxide, which the added thickness mostly repeats.", "note": "This is one small glass. Its step scatters from glass to glass by 0.6 to 1.2 V, depending on the layer, so only the mean of many is a prediction. A state's shares are as the DFT code divides it among the atoms, and another division would give other shares.", "zero_of_the_shifts": "The blank only adds HfO₂ to HfO₂, which should shift nothing, yet its vacuum step lies 0.26 ± 0.05 V from that of the stack with no layer, for an unknown cause. So the zero of these shifts is unsure by about that much, and those from the blank were mostly more negative than the measured ones.", "threshold_shift_of_all_cells_V": {"mean": -0.529, "standard_error": 0.073, "cells": 128, "mean_from_the_stack_with_no_layer": -0.265}, "r2SCAN": {"vacuum_step_hafnia_less_silica_eV": -1.607, "slab_gap_eV": 3.152, "highest_filled_state_shares": {"O": 0.93, "Si": 0.05, "Hf": 0.0, "Y": 0.0, "Li": 0.02}, "lowest_empty_state_shares": {"O": 0.46, "Si": 0.0, "Hf": 0.54, "Y": 0.0, "Li": 0.0}, "threshold_shift_V": -0.248, "largest_force_left_eV_per_angstrom": 0.92, "dopants": {"Li": {"effective_coordination_number": 2.68, "oxygen_bond_angstrom": 1.894, "share_of_its_oxygens_on_Si": 0.83, "share_of_its_oxygens_on_Hf": 0.33}, "Y": {"effective_coordination_number": 5.67, "oxygen_bond_angstrom": 2.271, "share_of_its_oxygens_on_Si": 0.44, "share_of_its_oxygens_on_Hf": 0.59}}, "Si_O_Si_bridges": 42, "oxygens_on_one_Si": 12, "O_O_bonds": 0}, "structure_from_the_learned_potentials": {"cell_angstrom": [10.5, 10.5, 29.0], "elements": "O O O O O O O O O O Si O O Si O Si O Si Si Si O O Si O Si Si O O O O O O O O O Si Si Si Si O O O O Si Si Si Si O O O O O O Si O Si Si Si O Si Si O O O Si O O O O O O O Hf O O Hf O O O Hf Hf O Hf O Hf Hf Hf Hf O Hf O O Hf O O O Hf Hf Hf O O O O O O O O O O O O Hf Hf O Hf Hf O O O Hf O O Hf O O O O O Hf O O O O O O Hf O O Hf O O O O Hf O Y Y Y Y O Li Y Li Y O O O O O O O O", "tags": "000000101001100110010111001110000001011111110011010100101011101010111111111211222211112211212122112222211112221211221211111121212122122122112222111111111111111111", "positions_angstrom": [[5.554, 1.892, 6.305], [6.562, 4.452, 5.797], [10.26, 9.547, 7.743], [0.335, 1.472, 8.861], [4.855, 10.169, 7.67], [3.696, 0.195, 5.329], [0.335, 6.945, 10.482], [0.95, 10.071, 5.416], [10.072, 8.69, 12.166], [6.982, 8.707, 7.771], [5.445, 3.518, 6.599], [1.957, 9.799, 12.534], [3.927, 1.325, 12.319], [2.313, 3.588, 6.233], [0.058, 5.784, 8.008], [3.492, 7.298, 9.664], [2.183, 5.27, 12.753], [0.138, 5.9, 6.394], [1.889, 1.726, 8.465], [3.252, 8.863, 12.295], [4.656, 7.613, 8.575], [2.206, 6.982, 8.75], [0.011, 2.252, 12.728], [7.85, 3.79, 9.94], [2.177, 0.62, 5.789], [10.296, 10.442, 9.071], [3.23, 7.716, 13.424], [1.474, 2.371, 12.081], [6.951, 2.212, 11.94], [8.821, 9.131, 5.712], [3.919, 3.954, 6.142], [5.776, 3.847, 8.189], [0.394, 7.495, 6.044], [2.238, 0.575, 7.398], [6.264, 9.827, 5.529], [6.115, 9.033, 11.617], [7.304, 8.705, 6.157], [2.961, 2.154, 11.374], [0.983, 6.057, 9.298], [9.414, 3.172, 11.964], [8.908, 10.461, 9.798], [6.277, 5.806, 10.013], [3.326, 8.546, 10.709], [2.715, 4.949, 11.29], [7.601, 5.665, 6.239], [6.919, 4.729, 8.993], [7.006, 4.787, 16.048], [4.821, 9.422, 12.595], [7.612, 5.646, 7.862], [3.728, 6.085, 10.69], [9.173, 5.46, 5.793], [10.189, 0.617, 12.439], [2.057, 3.175, 7.78], [10.387, 9.056, 6.2], [0.913, 9.852, 10.155], [5.102, 0.3, 6.185], [7.047, 6.193, 11.35], [5.566, 8.991, 8.535], [1.548, 4.782, 10.119], [0.565, 9.916, 11.699], [7.861, 3.46, 11.566], [7.103, 7.134, 5.702], [6.159, 7.414, 12.032], [1.957, 2.213, 5.367], [9.885, 7.086, 11.756], [1.336, 4.87, 5.883], [5.913, 9.392, 10.078], [7.29, 4.879, 12.263], [3.62, 3.622, 11.244], [8.417, 6.965, 11.093], [2.768, 1.602, 9.839], [7.223, 9.953, 12.287], [8.94, 2.139, 15.811], [8.41, 8.822, 17.502], [8.838, 4.935, 18.901], [1.294, 7.252, 22.139], [4.926, 2.606, 19.821], [5.737, 9.704, 17.891], [8.293, 5.887, 23.614], [10.044, 4.587, 23.243], [4.796, 2.003, 22.142], [4.796, 5.884, 23.611], [10.024, 3.471, 19.409], [10.058, 2.585, 17.558], [0.015, 9.058, 16.731], [7.069, 10.16, 16.408], [6.542, 9.836, 23.241], [6.546, 4.591, 23.242], [8.273, 2.494, 19.98], [3.844, 9.674, 16.802], [6.542, 8.364, 21.849], [2.178, 6.076, 16.416], [1.293, 2.002, 22.143], [4.426, 7.95, 16.009], [1.292, 8.692, 23.664], [8.292, 0.634, 23.618], [6.601, 8.768, 19.457], [8.487, 6.685, 18.09], [10.042, 9.838, 23.242], [3.045, 3.113, 21.857], [10.044, 3.114, 21.855], [8.291, 8.693, 23.661], [4.797, 3.444, 23.668], [1.363, 7.791, 20.055], [7.609, 0.922, 14.696], [1.862, 10.008, 16.334], [2.933, 2.846, 17.739], [4.79, 0.634, 23.613], [10.044, 8.363, 21.852], [3.044, 8.365, 21.851], [4.765, 8.346, 20.175], [8.293, 7.252, 22.136], [3.027, 3.564, 19.479], [10.062, 6.296, 13.121], [4.793, 7.252, 22.137], [3.045, 4.587, 23.244], [1.292, 2.233, 19.955], [1.294, 5.883, 23.612], [10.356, 8.16, 14.975], [6.671, 2.733, 18.813], [6.371, 4.296, 17.518], [9.475, 0.116, 15.978], [1.73, 6.395, 18.342], [3.555, 5.4, 18.916], [8.294, 3.444, 23.668], [8.46, 7.722, 19.998], [10.041, 5.835, 21.656], [8.187, 5.907, 16.233], [8.294, 2.001, 22.143], [0.393, 10.037, 18.634], [1.293, 3.441, 23.671], [3.036, 0.586, 21.657], [6.489, 7.043, 18.37], [3.044, 5.836, 21.657], [10.039, 0.585, 21.658], [2.964, 9.084, 19.804], [4.793, 8.692, 23.665], [6.541, 0.586, 21.657], [9.653, 9.46, 20.011], [3.106, 8.01, 18.129], [1.291, 0.633, 23.616], [6.545, 5.836, 21.654], [6.546, 3.114, 21.854], [3.042, 9.839, 23.242], [7.227, 8.67, 14.89], [4.703, 6.237, 17.346], [5.441, 7.501, 14.287], [1.538, 6.538, 14.326], [5.744, 1.038, 13.402], [5.131, 0.106, 15.507], [7.73, 0.724, 10.804], [1.498, 1.309, 17.77], [9.052, 6.72, 14.752], [8.891, 9.713, 13.886], [5.756, 5.592, 15.369], [7.651, 3.564, 15.267], [1.136, 4.711, 19.277], [10.293, 2.418, 14.327], [10.453, 7.24, 17.751], [7.312, 1.549, 17.342], [7.966, 10.257, 19.77], [3.243, 0.113, 18.585]]}, "structure_after_r2SCAN": {"cell_angstrom": [10.5, 10.5, 29.0], "elements": "O O O O O O O O O O Si O O Si O Si O Si Si Si O O Si O Si Si O O O O O O O O O Si Si Si Si O O O O Si Si Si Si O O O O O O Si O Si Si Si O Si Si O O O Si O O O O O O O Hf O O Hf O O O Hf Hf O Hf O Hf Hf Hf Hf O Hf O O Hf O O O Hf Hf Hf O O O O O O O O O O O O Hf Hf O Hf Hf O O O Hf O O Hf O O O O O Hf O O O O O O Hf O O Hf O O O O Hf O Y Y Y Y O Li Y Li Y O O O O O O O O", "tags": "000000101001100110010111001110000001011111110011010100101011101010111111111211222211112211212122112222211112221211221211111121212122122122112222111111111111111111", "positions_angstrom": [[5.554, 1.892, 6.305], [6.562, 4.452, 5.797], [10.26, 9.547, 7.743], [0.335, 1.472, 8.861], [4.855, 10.169, 7.67], [3.696, 0.195, 5.329], [0.236, 6.908, 10.467], [0.95, 10.071, 5.416], [10.093, 8.699, 12.16], [6.982, 8.707, 7.771], [5.445, 3.518, 6.599], [1.943, 9.905, 12.464], [3.921, 1.396, 12.34], [2.313, 3.588, 6.233], [0.058, 5.784, 8.008], [3.468, 7.332, 9.637], [2.16, 5.3, 12.679], [0.138, 5.9, 6.394], [1.889, 1.726, 8.465], [3.224, 8.953, 12.222], [4.656, 7.613, 8.575], [2.158, 7.039, 8.756], [-0.009, 2.263, 12.692], [7.86, 3.779, 9.908], [2.177, 0.62, 5.789], [10.296, 10.442, 9.071], [3.18, 7.837, 13.372], [1.476, 2.41, 12.102], [7.013, 2.172, 11.895], [8.821, 9.131, 5.712], [3.919, 3.954, 6.142], [5.776, 3.847, 8.189], [0.394, 7.495, 6.044], [2.238, 0.575, 7.398], [6.264, 9.827, 5.529], [6.116, 8.991, 11.609], [7.304, 8.705, 6.157], [2.948, 2.189, 11.373], [0.962, 6.077, 9.293], [9.44, 3.207, 11.903], [8.934, 10.44, 9.839], [6.272, 5.799, 10.024], [3.299, 8.596, 10.653], [2.721, 4.973, 11.233], [7.601, 5.665, 6.239], [6.919, 4.729, 8.993], [6.727, 4.78, 15.565], [4.798, 9.496, 12.496], [7.612, 5.646, 7.862], [3.72, 6.122, 10.655], [9.173, 5.46, 5.793], [10.161, 0.641, 12.389], [2.057, 3.175, 7.78], [10.387, 9.056, 6.2], [0.925, 9.834, 10.117], [5.102, 0.3, 6.185], [6.977, 6.19, 11.401], [5.566, 8.991, 8.535], [1.556, 4.796, 10.073], [0.535, 9.942, 11.648], [7.88, 3.458, 11.527], [7.103, 7.134, 5.702], [6.063, 7.393, 12.092], [1.957, 2.213, 5.367], [9.813, 7.113, 11.746], [1.336, 4.87, 5.883], [5.947, 9.376, 10.074], [7.294, 4.849, 12.239], [3.621, 3.648, 11.2], [8.315, 7.039, 11.162], [2.752, 1.606, 9.851], [7.222, 9.872, 12.342], [8.736, 2.177, 15.693], [8.512, 8.842, 17.64], [7.976, 4.535, 18.624], [0.795, 7.128, 21.858], [4.613, 2.891, 19.473], [5.535, 9.666, 17.724], [7.795, 5.763, 23.333], [9.545, 4.463, 22.962], [4.298, 1.879, 21.861], [4.298, 5.76, 23.33], [9.632, 3.376, 19.285], [9.791, 2.638, 17.414], [0.073, 9.001, 16.71], [7.017, 10.17, 16.436], [6.043, 9.712, 22.96], [6.048, 4.467, 22.96], [7.923, 2.292, 19.762], [3.609, 9.654, 16.671], [6.044, 8.24, 21.568], [2.006, 5.911, 16.233], [0.794, 1.878, 21.862], [4.075, 7.818, 16.054], [0.794, 8.568, 23.383], [7.793, 0.51, 23.337], [6.073, 8.518, 19.271], [8.111, 6.449, 17.875], [9.543, 9.714, 22.961], [2.546, 2.989, 21.576], [9.546, 2.99, 21.574], [7.792, 8.569, 23.38], [4.299, 3.32, 23.387], [0.857, 7.61, 19.818], [7.549, 0.83, 14.691], [1.731, 10.235, 16.089], [2.538, 2.985, 17.559], [4.292, 0.51, 23.332], [9.545, 8.239, 21.57], [2.545, 8.241, 21.57], [4.156, 8.206, 19.771], [7.795, 7.128, 21.855], [2.669, 3.646, 19.32], [10.009, 6.317, 13.107], [4.294, 7.128, 21.856], [2.546, 4.463, 22.963], [0.881, 2.232, 19.721], [0.796, 5.759, 23.331], [10.383, 8.223, 14.928], [6.468, 3.033, 18.567], [5.909, 4.26, 16.931], [9.459, 0.142, 16.068], [1.359, 6.317, 18.118], [3.178, 5.488, 18.707], [7.796, 3.32, 23.387], [7.962, 7.408, 19.755], [9.542, 5.711, 21.375], [7.98, 5.761, 15.974], [7.795, 1.877, 21.862], [0.334, 10.01, 18.713], [0.795, 3.317, 23.39], [2.538, 0.462, 21.376], [6.164, 6.967, 17.926], [2.545, 5.712, 21.376], [9.541, 0.461, 21.377], [2.309, 9.158, 19.54], [4.295, 8.568, 23.384], [6.042, 0.462, 21.376], [9.167, 9.193, 19.604], [2.11, 8.267, 17.713], [0.792, 0.509, 23.335], [6.047, 5.712, 21.373], [6.048, 2.99, 21.573], [2.544, 9.715, 22.961], [7.377, 8.64, 15.067], [4.306, 5.851, 16.901], [5.369, 7.953, 14.383], [1.519, 6.582, 14.197], [5.752, 1.081, 13.337], [5.111, -0.268, 15.26], [7.746, 0.672, 10.844], [1.215, 1.359, 17.558], [9.018, 6.744, 14.735], [8.932, 9.722, 13.925], [5.608, 5.739, 14.869], [7.392, 3.485, 14.89], [0.636, 4.725, 19.114], [10.187, 2.396, 14.282], [10.075, 6.971, 17.437], [7.086, 1.665, 17.186], [7.46, 9.961, 19.706], [3.049, 0.132, 18.403]]}, "run_times": ["melt and quench of 2 cells with the learned potential PET-MAD, 64 runs (162 atoms): 1,920 to 5,790 s each on 4 vCPUs (AMD EPYC, Intel Xeon).", "r²SCAN relaxation, 128 runs (162 atoms): 92 to 1,271 s each on 16 vCPUs (AMD EPYC, Intel Xeon).", "HSE06 single point, 4 runs (162 atoms): 438 to 804 s each on 16 vCPUs (AMD EPYC, Intel Xeon)."]}